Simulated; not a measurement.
{"formula": "Sc2MnCo3", "space_group": "P6_3/mmc", "property": "relaxed structure and formation energy", "method": {"name": "r²SCAN", "program": "dft", "known_error": "On magnetic metals in our tests, it missed measured formation enthalpies by 0.08 eV per atom and volumes by 2% on average. Its competing phases and elements may have used any of our builds. Put on one zero, their energies agreed within 0.13 meV per atom in nine of ten, but about one magnetic run in fifty ended in another state."}, "notes": ["A learned potential took the relaxation's first steps, and DFT finished it. No distortion of lower symmetry was looked for, except any that an order of spins or orbitals brings, so the crystal may be unstable against one.", "The hull is built from a list of measured and predicted phases of these elements, in the same method. Most of those were relaxed by a learned potential and then loosely by DFT, which in a few left the potential's cell as it was.", "In our tests the cohesive energies of 22 transition metals missed by 0.4 eV per atom on average, and a compound carries its elements' errors in proportion.", "The states at the Fermi level are averaged over about 0.1 eV.", "The formation energy is relative to hcp Sc (ferromagnetic in r²SCAN, unlike the real metal; the moments lower that metal by about 40 meV per Sc atom), antiferromagnetic δ-Mn (lower in r²SCAN than its usual form) and ferromagnetic fcc Co (lower in r²SCAN than its usual form).", "r²SCAN puts the magnetic metals Cr, Fe and Co too low in energy beside many of their compounds, so one that has been made can seem unstable, most of all where that element is among its competing phases. In our tests, the formation energies of CoSb, Co₂P, Zr₂Co, HfCo₂, FeGe, FeSi and Cr₃Si lay about 0.1 to 0.2 eV per atom above measured ones, but those of Pt's alloys with Cr or Fe (CrPt₃, FePt, FePt₃ and Fe₃Pt) lay about as far below.", "r²SCAN can give a metal moments that are too large, or that the real one lacks, and can choose the wrong order."], "structure": {"cell": {"a": 4.933, "c": 8.185}, "sites": [["Sc", "4f", "1/3", "2/3", 0.0639], ["Mn", "2a", 0, 0, 0], ["Co", "6h", 0.8298, 0.6596, 0.25]], "relaxed_in": "r²SCAN", "before_relaxation": {"source": "a calculated one from the Open Quantum Materials Database", "space_group": "P6_3/mmc", "cell": {"a": 4.921, "c": 7.729}, "sites": [["Sc", "4f", "1/3", "2/3", 0.0637], ["Mn", "2a", 0, 0, 0], ["Co", "6h", 0.8296, 0.6592, 0.25]]}}, "values": {"formation_energy_eV_per_atom": -0.257, "energy_above_hull_meV_per_atom": 29, "cohesive_energy_eV_per_atom": 4.5, "band_gap_eV": 0.0, "states_at_fermi_level_per_eV_per_atom": 0.65, "unenhanced_sommerfeld_coefficient_mJ_per_K2_per_mol_of_atoms": 1.53, "density_g_per_cm3": 6.19, "volume_Å3_per_atom": 14.38, "magnetic_order": "ferromagnetic", "kind_of_order_is_decided_in_this_method": true, "net_moment_μB_per_formula_unit": 6.39, "dimensions_of_bonding": 3, "is_polar": false, "nearest_neighbours_Å": {"Co–Co": 2.41, "Mn–Co": 2.51, "Sc–Mn": 2.9}, "neighbours": {"Sc": "3 Mn at 2.90 Å, 9 Co (6 at 2.90 and 3 at 2.92 Å) and 4 Sc (3 at 3.03 and 1 at 3.05 Å)", "Mn": "6 Co at 2.51 Å and 6 Sc at 2.90 Å [icosahedron]", "Co": "4 Co (2 at 2.41 and 2 at 2.52 Å), 2 Mn at 2.51 Å and 6 Sc (4 at 2.90 and 2 at 2.92 Å) [icosahedron]"}, "lowest_mixture_of_other_formulas": [{"formula": "ScCo", "space_group": "Pm-3m", "share_of_atoms": 0.5, "formation_energy_eV_per_atom": -0.295, "structure_is_from": "the Materials Project"}, {"formula": "Mn2Co", "space_group": "I4/mmm", "share_of_atoms": 0.25, "formation_energy_eV_per_atom": -0.227, "structure_is_from": "our own calculations"}, {"formula": "ScCo2", "space_group": "Fd-3m", "share_of_atoms": 0.25, "formation_energy_eV_per_atom": -0.275, "structure_is_from": "the Materials Project"}], "energy_above_that_mixture_meV_per_atom": 16}, "notes_on_the_results": {"notes": ["The crystal lies 29 meV per atom above another structure of this formula, one from our own calculations in space group C2/c. That structure has a formation energy of −0.286 eV per atom and 14.4 Å³ per atom, and is listed with 12 atoms in its primitive cell. On its own mesh of k-points, that structure's gap is zero in r²SCAN.", "The relaxed crystal is itself among the listed phases, one from OQMD."]}, "run_times": {"relaxation_and_ground_state": ["The learned potential PET-OMat, first guess at the structure, which DFT may not use (12 atoms): 10 s on 4 vCPUs (AMD EPYC).", "r²SCAN single point, 2 runs (12 atoms, spin-polarised): 10 s (75 k-points) and 23 s (320 k-points, light settings) on 4 vCPUs (AMD EPYC).", "r²SCAN single point (12 atoms, 320 k-points, spin-polarised, light settings): 42 s on one H100 GPU.", "r²SCAN relaxation, 4 runs (spin-polarised): from 31 s (12 atoms, 320 k-points, 7 steps) to 2.0 min (24 atoms, 128 k-points, 7 steps) on 4 vCPUs, summing to 5.0 min.", "r²SCAN relaxation (12 atoms, 600 k-points, spin-polarised, 4 steps): 4 s on one H100 GPU.", "r²SCAN single point, 10 runs (spin-polarised): from 12 s (12 atoms, 320 k-points, light settings) to 60 s (24 atoms, 160 k-points, light settings) on 4 vCPUs, summing to 5.5 min.", "r²SCAN single point, with its SCF unconverged (12 atoms, 320 k-points, spin-polarised, light settings): 2.8 min on 4 vCPUs (AMD EPYC).", "r²SCAN single point with band energies (12 atoms, 600 k-points, bands at 125 k-points, spin-polarised): 97 s on 4 vCPUs (Intel Xeon Platinum 8259CL).", "Together these used 62 vCPU-minutes and 46 s of an H100."]}}